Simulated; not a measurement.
{"formula": "PtIr2(NH3)10Cl10", "space_group": "C2/m", "property": "relaxed structure and formation energy", "method": {"name": "r²SCAN+rVV10", "program": "dft", "known_error": "On molecular and organic crystals with hydrogen in our tests, none with a Hubbard U, it put 14 formation energies 0.1 eV per atom below their measured enthalpies, and made volumes 5% too small, on average. Its competing phases and elements may have used any of our builds. Put on one zero, their energies agreed within 0.13 meV per atom in nine of ten, but about one magnetic run in fifty ended in another state."}, "notes": ["The values with spin–orbit coupling rest on a further run, with no atom moved. All the others leave it out.", "The hull is built from a list of measured and predicted phases of these elements, in the same method. Most of those were relaxed by a learned potential and then loosely by DFT, which in a few left the potential's cell as it was.", "In our tests the cohesive energies of 22 transition metals missed by 0.4 eV per atom on average, and a compound carries its elements' errors in proportion.", "The formation energy leaves out zero-point energy, which matters with so much hydrogen, and in our tests those of compounds rich in N–H bonds lay 0.06 to 0.19 eV per atom below their measured enthalpies.", "The cohesive energy is relative to free atoms, and not to free molecules.", "A label such as N1 counts that element's sites, in the structure's order.", "Our list of phases has no other structure of this formula, so none was compared.", "With spin–orbit coupling a gap in r²SCAN+rVV10 is usually too narrow, so it needn't be nearer the real one than the gap without."], "caution": "Some of these results are doubtful; see the notes after them.", "structure": {"cell": {"a": 11.046, "b": 7.831, "c": 13.309, "beta": 99.86}, "sites": [["Pt", "2a", 0, 0, 0], ["Ir", "4i", 0.3296, 0, 0.6991], ["N", "4i", 0.5039, 0, 0.7867], ["N", "8j", 0.1138, 0.3114, 0.3942], ["N", "8j", 0.2329, 0.315, 0.2093], ["H", "4i", 0.4304, 0, 0.2596], ["H", "8j", 0.0196, 0.3967, 0.834], ["H", "8j", 0.0232, 0.2777, 0.378], ["H", "8j", 0.1293, 0.35, 0.4689], ["H", "8j", 0.1802, 0.2977, 0.1391], ["H", "8j", 0.1631, 0.201, 0.3927], ["H", "8j", 0.1817, 0.1515, 0.8038], ["H", "8j", 0.2582, 0.3015, 0.7556], ["Cl", "4g", 0, 0.2958, 0], ["Cl", "4i", 0.0084, 0, 0.1774], ["Cl", "4i", 0.1308, 0, 0.5987], ["Cl", "4i", 0.2146, 0, 0.0232], ["Cl", "4i", 0.3182, 0, 0.3773]], "relaxed_in": "r²SCAN+rVV10", "before_relaxation": {"source": "a measured one from the Crystallography Open Database", "space_group": "C2/m", "cell": {"a": 11.243, "b": 7.894, "c": 13.406, "beta": 99.43}, "sites": [["Pt", "2a", 0, 0, 0], ["Ir", "4i", 0.3278, 0, 0.6994], ["N", "4i", 0.4979, 0, 0.7869], ["N", "8j", 0.1154, 0.3126, 0.3927], ["N", "8j", 0.2331, 0.315, 0.2105], ["H", "4i", 0.43, 0, 0.249], ["H", "8j", 0.004, 0.403, 0.836], ["H", "8j", 0.0278, 0.277, 0.385], ["H", "8j", 0.146, 0.339, 0.4658], ["H", "8j", 0.163, 0.304, 0.155], ["H", "8j", 0.164, 0.218, 0.369], ["H", "8j", 0.197, 0.128, 0.813], ["H", "8j", 0.242, 0.299, 0.76], ["Cl", "4g", 0, 0.2918, 0], ["Cl", "4i", 0.0079, 0, 0.1747], ["Cl", "4i", 0.1349, 0, 0.5994], ["Cl", "4i", 0.2094, 0, 0.0219], ["Cl", "4i", 0.324, 0, 0.3764]]}}, "values": {"formation_energy_eV_per_atom": -0.629, "energy_above_hull_meV_per_atom": 24, "cohesive_energy_eV_per_atom": 3.51, "band_gap_eV": 0.73, "gap_is_direct": true, "least_direct_gap_eV": 0.73, "density_g_per_cm3": 3.23, "volume_Å3_per_atom": 10.7, "magnetic_order": "none", "formation_energy_with_spin_orbit_eV_per_atom": -0.63, "band_gap_with_spin_orbit_eV": 0.51, "least_direct_gap_with_spin_orbit_eV": 0.51, "dimensions_of_bonding": 0, "is_polar": false, "nearest_neighbours_Å": {"N–H": 1.02, "Ir–N": 2.07, "H–Cl": 2.16, "Pt–Cl": 2.32, "Ir–Cl": 2.37}, "neighbours": {"Pt": "6 Cl (2 at 2.32, 2 at 2.34 and 2 at 2.35 Å) [PtCl₆ octahedron]", "Ir": "5 N (1 at 2.07 and 4 at 2.09 Å) and 1 Cl at 2.37 Å [IrN₅Cl octahedron]", "N1, N2 and N3": "3 H at 1.02 to 1.03 Å and 1 Ir at 2.07 to 2.09 Å", "H1": "1 N at 1.03 Å, facing 1 Cl at 2.16 Å (N–H···Cl 170°)", "H2, H4, H5, H6, H7 and H8": "1 N at 1.02 Å, facing 1 Cl at 2.34 to 2.48 Å (N–H···Cl 143 to 166°)", "H3": "1 N at 1.02 Å, facing 1 Cl at 2.81 Å (N–H···Cl 140°)", "Cl1, Cl2 and Cl4": "1 Pt at 2.32 to 2.35 Å", "Cl3": "1 Ir at 2.37 Å", "Cl5": "1 H at 2.16 Å"}, "lowest_mixture_of_other_formulas": [{"formula": "NH4Cl", "space_group": "P-43m", "share_of_atoms": 0.708, "formation_energy_eV_per_atom": -0.706, "structure_is_from": "the Materials Project"}, {"formula": "(NH4)2PtCl6", "space_group": "P2_1/c", "share_of_atoms": 0.201, "formation_energy_eV_per_atom": -0.754, "structure_is_by_analogy": true}, {"formula": "N2", "space_group": "P4_2/mnm", "share_of_atoms": 0.047, "formation_energy_eV_per_atom": -0.047, "structure_is_from": "the Materials Project"}, {"formula": "Ir", "share_of_atoms": 0.038}, {"formula": "Pt", "share_of_atoms": 0.007}], "energy_above_that_mixture_meV_per_atom": 24}, "measured": ["Measured at 294 K: a = 11.243 Å, b = 7.894 Å, c = 13.406 Å and β = 99.43° (Garnier, Acta Crystallographica C, 1993; COD 2001903). The relaxed volume is 3.4% smaller. In the measured cell, the relaxed fractional coordinates put every atom but H within 0.07 Å of its measured place, and every H within 0.35 Å. A measured place of H is often rough, above all where it was found with X-rays, which hardly see H and put it too near the atom that it is bonded to.", "Measured: volume 11.07 Å³/atom (294 K, diffraction)."], "notes_on_the_results": {"notes": ["DFT reaches this structure both by itself and after a learned potential has taken the relaxation's first steps. No distortion of lower symmetry was looked for, except any that an order of spins or orbitals brings, so the crystal may be unstable against one.", "The strongest bonds, judged by their lengths, form separate IrN₅H₁₅Cl and PtCl₆ groups and single Cl atoms, and the shortest contact between those is H–Cl at 2.16 Å. Between atoms other than H it is N–Cl at 3.18 Å.", "The formation energy is relative to fcc Pt, fcc Ir, N₂ molecules, H₂ molecules and Cl₂ molecules.", "The relaxed crystal is itself among the listed phases, and the Materials Project or the COD lists a sample in its space group.", "No moments survive from a start with parallel spins.", "The band gap is direct, at the zone-boundary point k = (1, 0, 0). Here k is in the reciprocal axes of the conventional cell.", "In our tests on crystals of molecules, so narrow a gap in r²SCAN+rVV10 was typically 25 to 40% narrower than HSE06's."]}, "run_times": {"relaxation_and_ground_state": ["The learned potential PET-MAD, first guess at the structure, which DFT may not use (53 atoms): 30 s on 4 vCPUs (Intel Xeon).", "r²SCAN+rVV10 single point, 3 runs (53 atoms): from 23 s (18 k-points, spin-polarised) to 74 s (24 k-points) on 4 vCPUs, summing to 2.0 min.", "r²SCAN+rVV10 single point (53 atoms, 120 k-points): 22 s on 16 vCPUs (AMD EPYC).", "r²SCAN+rVV10 single point (53 atoms, 120 k-points): 3 s on one H100 GPU.", "r²SCAN+rVV10 relaxation, 2 runs (53 atoms): 20 s (72 k-points, 2 steps) and 21 s (36 k-points, 8 steps) on 16 vCPUs.", "r²SCAN+rVV10 relaxation (53 atoms, 18 k-points, 6 steps): 28 s on 4 vCPUs (Intel Xeon 6975P-C).", "r²SCAN+rVV10 single point with band energies (53 atoms, 42 k-points, bands at 73 k-points): 3 s on one H100 GPU.", "r²SCAN+rVV10 single point with band energies (53 atoms, 42 k-points, bands at 10 k-points): 40 s on 4 vCPUs (Intel Xeon 6975P-C).", "r²SCAN+rVV10+SOC single point with band energies (53 atoms, 24 k-points, bands at 10 k-points): 4 s on one H100 GPU.", "r²SCAN+rVV10+SOC single point with band energies (53 atoms, 24 k-points, with a search for the band edges over many further k-points): 27 s on 16 vCPUs (Intel Xeon 6975P-C).", "Together these used 39 vCPU-minutes and 11 s of an H100."]}}